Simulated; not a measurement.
{"material": "amorphous SiO₂/largely crystalline HfO₂ with an oxide layer of 75% Gd and 25% Be", "family": "dipole layers between amorphous silica and largely crystalline hafnia", "design": {"dopant": "Be", "codopant": "Gd", "share": 75}, "added_cations_1e14_per_cm2": {"Be": 1.81, "Gd": 5.44}, "method": "Learned potentials made this structure. NEP89 quenched the two films, and PET-MAD relaxed them, and then, with every mass set to 25 u, melted the middle of the stack at 5000 K, held it at 3200 K for 4.5 ps, cooled it to 1400 K in 9 ps and then to 100 K, and relaxed it. r²SCAN in VASP at 420 eV (PAW, Γ point, dipole correction) then relaxed it for up to 12 steps, towards 0.12 eV/Å. Atoms tagged 0 stayed where the potentials put them, and those tagged 2 moved as one body. A threshold shift is the vacuum step of a blank, which is the same stack with a layer of HfO₂, less this stack's. The learned potential is poor for open 4f shells, so it melted Y in place of Gd, and only the DFT relaxation tells the two apart. There Gd is trivalent, with its 4f electrons held in the core, so their levels are left out of the gap. Our DFT code has no PAW file of Eu, Gd or Yb with 4f in the core, so VASP calculated these cells. The undoped ones are our DFT code's.", "check_against_measurements": "This method missed its check: for six elements, differences between mean shifts were 0.32 V off, where 0.25 was allowed and predicting no change gives 0.44. That supports a large change's direction, and not its size. The other quantities are unchecked. No measured shift was compared for Be. Measured with Gd alone, in other stacks: about −0.35 V from a cap of unknown dose, though +0.11 V without the gate's silicon overlayer (Caraveo-Frescas et al., Applied Physics Letters, 2012).", "limits": "There is no silicon channel, gate metal or fixed charge, and the layer was put at the interface by hand. The potentials have no explicit long-range electrostatics. PET-MAD's energies favour large dipoles more than r²SCAN's do, so it probably exaggerates differences between layers. The slab's free faces can set its gap. The melt's height is fixed by an assumed volume for each oxide, which the added thickness mostly repeats.", "note": "This is one small glass. Its step scatters from glass to glass by 0.6 to 1.2 V, depending on the layer, so only the mean of many is a prediction. A state's shares are of its weight inside VASP's PAW spheres, and another division would give other shares.", "zero_of_the_shifts": "The blank only adds HfO₂ to HfO₂, which should shift nothing, yet its vacuum step lies 0.26 ± 0.05 V from that of the stack with no layer, for an unknown cause. So the zero of these shifts is unsure by about that much, and those from the blank were mostly more negative than the measured ones.", "threshold_shift_of_all_cells_V": {"mean": -0.339, "standard_error": 0.062, "cells": 125, "mean_from_the_stack_with_no_layer": -0.072}, "r2SCAN": {"vacuum_step_hafnia_less_silica_eV": -0.496, "slab_gap_eV": 3.987, "highest_filled_state_shares": {"Si": 0.0, "O": 0.91, "Hf": 0.04, "Gd": 0.04, "Be": 0.0}, "lowest_empty_state_shares": {"Si": 0.0, "O": 0.14, "Hf": 0.86, "Gd": 0.01, "Be": 0.0}, "threshold_shift_V": -1.287, "largest_force_left_eV_per_angstrom": 0.08, "dopants": {"Be": {"effective_coordination_number": 3.87, "oxygen_bond_angstrom": 1.632, "share_of_its_oxygens_on_Si": 0.29, "share_of_its_oxygens_on_Hf": 0.86}, "Gd": {"effective_coordination_number": 5.26, "oxygen_bond_angstrom": 2.314, "share_of_its_oxygens_on_Si": 0.37, "share_of_its_oxygens_on_Hf": 0.67}}, "Si_O_Si_bridges": 43, "oxygens_on_one_Si": 10, "O_O_bonds": 0}, "structure_from_the_learned_potentials": {"cell_angstrom": [10.5, 10.5, 29.0], "elements": "Si Si Si O O Si O Si O O O O O Si O Si O Si O O O Si O O Si O O O O O Si Si Si O Si Si O Si O O O O Si O Si O O O O O Si Si O O O Si Si O O O Si O O Si O O O O O O O O O O Hf O Hf Hf Hf O O Hf O O O O O O Hf Hf O Hf Hf O O Hf Hf O O Hf Hf Hf O O O Hf O Hf O Hf Hf O O O O O Hf O O Hf O O O O O O O O O O Hf O O O O O Hf O O Hf O O O Hf Gd O O Be Gd O Gd O Be Gd O Gd O O Gd O O O O", "tags": "0111111110000101010111011111001000110011111001111100000000010000100101112111222211211221122121221212212121112212111211221111212112112221212222211111111111111111111", "positions_angstrom": [[6.223, 4.49, 6.644], [6.08, 4.227, 9.747], [8.468, 2.63, 10.691], [4.132, 4.31, 12.67], [7.584, 7.122, 10.897], [0.75, 6.022, 10.985], [0.724, 5.196, 9.568], [8.38, 6.848, 12.317], [7.628, 5.855, 13.365], [4.187, 0.811, 5.994], [7.568, 8.087, 6.095], [6.368, 3.982, 8.172], [7.666, 4.291, 5.896], [4.38, 6.99, 14.96], [9.73, 7.758, 7.576], [4.239, 2.928, 11.826], [4.166, 2.169, 8.188], [4.766, 0.639, 13.599], [9.373, 4.705, 7.831], [8.638, 1.987, 12.137], [2.794, 2.219, 11.637], [2.142, 0.828, 12.281], [4.89, 8.663, 6.449], [8.481, 8.234, 13.176], [5.51, 9.775, 11.209], [5.597, 5.756, 9.942], [5.195, 8.283, 10.715], [7.058, 10.18, 10.882], [3.679, 10.112, 8.287], [10.27, 10.38, 7.304], [7.492, 0.137, 9.357], [9.988, 9.17, 8.318], [6.169, 7.696, 6.904], [6.127, 0.39, 8.469], [6.242, 7.239, 10.016], [2.904, 5.291, 13.168], [9.416, 6.224, 5.547], [9.2, 7.764, 6.042], [9.89, 3.261, 10.234], [1.708, 5.159, 12.024], [3.071, 7.082, 15.863], [10.192, 9.42, 11.25], [1.085, 9.024, 10.594], [8.571, 9.499, 8.995], [10.389, 3.931, 8.843], [5.407, 8.269, 15.113], [8.151, 1.591, 9.489], [7.392, 3.861, 10.63], [1.47, 7.461, 10.886], [5.362, 9.884, 12.783], [9.216, 4.729, 6.2], [3.746, 9.859, 6.667], [6.428, 7.874, 8.528], [5.076, 3.48, 6.039], [2.205, 9.547, 6.126], [0.645, 10.102, 5.971], [0.906, 2.618, 6.301], [0.977, 9.071, 8.938], [0.717, 1.18, 5.499], [4.932, 3.267, 10.412], [3.995, 2.358, 6.568], [5.842, 6.102, 6.606], [2.51, 2.918, 6.176], [4.596, 0.791, 8.95], [4.611, 0.49, 10.541], [0.59, 2.769, 7.921], [10.373, 3.712, 5.625], [2.18, 10.066, 11.247], [10.183, 8.895, 5.276], [5.487, 5.788, 15.112], [3.152, 0.555, 13.554], [3.638, 6.69, 13.453], [9.652, 4.68, 21.902], [9.424, 3.337, 17.659], [6.086, 3.03, 19.841], [8.112, 6.182, 19.954], [0.903, 0.546, 22.195], [6.152, 8.454, 23.292], [2.648, 3.207, 23.294], [6.152, 9.928, 21.903], [0.656, 2.685, 15.457], [9.575, 1.964, 19.45], [6.152, 1.955, 21.709], [1.165, 5.867, 20.124], [3.35, 9.816, 19.337], [4.4, 1.911, 23.667], [0.902, 1.916, 23.667], [6.047, 8.956, 19.325], [5.198, 1.72, 16.686], [9.652, 3.209, 23.295], [2.653, 9.93, 21.909], [9.698, 9.658, 16.639], [6.149, 3.206, 23.294], [6.226, 4.57, 18.648], [0.902, 7.164, 23.668], [9.655, 8.458, 23.296], [2.001, 0.689, 18.648], [2.652, 1.958, 21.709], [1.172, 7.954, 18.612], [4.402, 0.544, 22.194], [4.4, 5.792, 22.188], [7.255, 10.199, 18.463], [6.155, 7.204, 21.705], [1.178, 2.734, 19.171], [7.898, 1.911, 23.666], [9.058, 2.279, 15.994], [4.107, 3.218, 19.829], [8.284, 4.867, 18.311], [7.903, 7.161, 23.661], [0.901, 5.797, 22.192], [2.825, 7.73, 19.656], [0.898, 4.358, 23.721], [3.192, 1.862, 17.343], [0.601, 0.484, 20.052], [7.454, 9.372, 16.404], [4.4, 4.352, 23.715], [9.85, 7.315, 19.499], [9.964, 6.005, 18.049], [9.658, 1.96, 21.711], [2.653, 8.456, 23.294], [4.025, 5.976, 20.058], [2.309, 4.749, 17.527], [9.352, 0.43, 15.035], [8.172, 3.383, 19.886], [7.9, 4.353, 23.717], [5.207, 10.168, 17.257], [9.654, 9.93, 21.908], [8.968, 8.847, 18.561], [9.994, 7.879, 15.829], [6.151, 4.678, 21.902], [2.455, 3.352, 16.11], [8.056, 0.641, 20.104], [4.403, 7.159, 23.661], [2.651, 7.207, 21.708], [9.663, 7.21, 21.708], [8.931, 0.899, 17.696], [7.901, 5.792, 22.19], [4.157, 7.747, 18.23], [2.649, 4.68, 21.906], [7.902, 0.542, 22.194], [4.404, 9.601, 23.719], [7.9, 9.602, 23.72], [0.904, 9.606, 23.724], [2.449, 4.249, 19.531], [1.184, 6.738, 16.723], [7.395, 6.283, 17.167], [0.973, 10.398, 17.216], [4.657, 9.263, 18.459], [9.174, 10.386, 12.815], [6.974, 2.614, 16.035], [0.148, 3.343, 13.397], [8.812, 3.56, 14.447], [5.85, 9.564, 15.918], [5.942, 6.748, 19.054], [4.356, 3.119, 15.426], [7.54, 7.319, 15.29], [0.678, 1.221, 12.798], [9.817, 6.125, 11.792], [6.428, 4.029, 14.362], [5.464, 0.503, 15.024], [6.154, 1.598, 18.497], [2.07, 4.603, 14.4], [5.227, 2.055, 12.84]]}, "structure_after_r2SCAN": {"cell_angstrom": [10.5, 10.5, 29.0], "elements": "Si Si Si O O Si O Si O O O O O Si O Si O Si O O O Si O O Si O O O O O Si Si Si O Si Si O Si O O O O Si O Si O O O O O Si Si O O O Si Si O O O Si O O Si O O O O O O O O O O Hf O Hf Hf Hf O O Hf O O O O O O Hf Hf O Hf Hf O O Hf Hf O O Hf Hf Hf O O O Hf O Hf O Hf Hf O O O O O Hf O O Hf O O O O O O O O O O Hf O O O O O Hf O O Hf O O O Hf Gd O O Be Gd O Gd O Be Gd O Gd O O Gd O O O O", "tags": "0111111110000101010111011111001000110011111001111100000000010000100101112111222211211221122121221212212121112212111211221111212112112221212222211111111111111111111", "positions_angstrom": [[6.223, 4.49, 6.644], [6.029, 4.222, 9.74], [8.434, 2.638, 10.681], [4.026, 4.283, 12.647], [7.528, 7.094, 10.86], [0.692, 5.993, 10.97], [0.726, 5.185, 9.541], [8.306, 6.789, 12.28], [7.526, 5.792, 13.298], [4.187, 0.811, 5.994], [7.568, 8.087, 6.095], [6.368, 3.982, 8.172], [7.666, 4.291, 5.896], [4.206, 6.994, 14.877], [9.73, 7.758, 7.576], [4.161, 2.909, 11.801], [4.166, 2.169, 8.188], [4.708, 0.618, 13.57], [9.373, 4.705, 7.831], [8.611, 2.008, 12.13], [2.733, 2.173, 11.6], [2.082, 0.794, 12.267], [4.89, 8.663, 6.449], [8.426, 8.172, 13.134], [5.477, 9.759, 11.191], [5.526, 5.748, 9.906], [5.14, 8.277, 10.683], [7.034, 10.151, 10.873], [3.679, 10.112, 8.287], [10.27, 10.38, 7.304], [7.485, 0.125, 9.359], [9.988, 9.17, 8.318], [6.169, 7.696, 6.904], [6.127, 0.39, 8.469], [6.184, 7.224, 9.999], [2.785, 5.248, 13.151], [9.416, 6.224, 5.547], [9.2, 7.764, 6.042], [9.852, 3.272, 10.219], [1.602, 5.103, 12.01], [2.89, 7.102, 15.766], [10.162, 9.386, 11.223], [1.065, 8.991, 10.595], [8.571, 9.499, 8.995], [10.389, 3.931, 8.843], [5.247, 8.257, 15.034], [8.138, 1.579, 9.494], [7.342, 3.85, 10.617], [1.426, 7.424, 10.874], [5.327, 9.87, 12.762], [9.216, 4.729, 6.2], [3.746, 9.859, 6.667], [6.428, 7.874, 8.528], [5.076, 3.48, 6.039], [2.205, 9.547, 6.126], [0.645, 10.102, 5.971], [0.906, 2.618, 6.301], [0.977, 9.071, 8.938], [0.717, 1.18, 5.499], [4.879, 3.264, 10.401], [3.995, 2.358, 6.568], [5.842, 6.102, 6.606], [2.51, 2.918, 6.176], [4.596, 0.791, 8.95], [4.599, 0.493, 10.535], [0.59, 2.769, 7.921], [10.373, 3.712, 5.625], [2.161, 10.028, 11.241], [10.183, 8.895, 5.276], [5.281, 5.77, 15.035], [3.097, 0.516, 13.53], [3.477, 6.682, 13.37], [9.326, 4.538, 21.814], [9.22, 3.244, 17.66], [5.798, 2.941, 19.799], [7.816, 6.054, 19.876], [0.577, 0.403, 22.107], [5.826, 8.312, 23.204], [2.322, 3.065, 23.206], [5.826, 9.785, 21.814], [0.486, 2.641, 15.449], [9.304, 1.863, 19.423], [5.825, 1.813, 21.621], [0.745, 5.632, 20.073], [3.195, 9.88, 19.34], [4.074, 1.768, 23.579], [0.576, 1.773, 23.579], [5.811, 8.858, 19.222], [4.998, 1.661, 16.661], [9.326, 3.067, 23.206], [2.327, 9.788, 21.82], [9.514, 9.613, 16.652], [5.823, 3.064, 23.205], [5.956, 4.43, 18.549], [0.576, 7.021, 23.579], [9.329, 8.316, 23.208], [1.779, 0.709, 18.639], [2.326, 1.816, 21.62], [0.95, 7.867, 18.721], [4.076, 0.401, 22.105], [4.073, 5.65, 22.099], [7.018, 10.11, 18.403], [5.829, 7.062, 21.617], [0.949, 2.638, 19.101], [7.572, 1.769, 23.577], [8.864, 2.216, 15.997], [3.828, 3.173, 19.804], [8.019, 4.753, 18.256], [7.577, 7.018, 23.572], [0.575, 5.655, 22.103], [2.627, 7.854, 19.692], [0.572, 4.215, 23.632], [2.989, 1.802, 17.295], [0.336, 0.397, 19.99], [7.27, 9.325, 16.364], [4.074, 4.21, 23.627], [9.561, 7.183, 19.453], [9.674, 5.941, 17.966], [9.332, 1.818, 21.622], [2.326, 8.314, 23.206], [3.688, 5.933, 19.976], [2.095, 4.686, 17.48], [9.195, 0.393, 15.043], [7.873, 3.266, 19.822], [7.574, 4.211, 23.628], [4.98, 10.106, 17.168], [9.328, 9.788, 21.819], [8.746, 8.751, 18.507], [9.82, 7.852, 15.827], [5.825, 4.535, 21.814], [2.285, 3.297, 16.077], [7.783, 0.526, 20.039], [4.077, 7.016, 23.572], [2.324, 7.065, 21.619], [9.336, 7.067, 21.62], [8.704, 0.82, 17.672], [7.574, 5.65, 22.101], [3.829, 7.754, 18.179], [2.323, 4.538, 21.817], [7.576, 0.4, 22.106], [4.078, 9.458, 23.631], [7.574, 9.46, 23.631], [0.578, 9.464, 23.636], [2.164, 4.21, 19.482], [1.04, 6.721, 16.749], [7.145, 6.154, 17.091], [0.786, 10.326, 17.234], [4.428, 9.24, 18.376], [9.094, 10.331, 12.814], [6.797, 2.568, 16.074], [-0.021, 3.287, 13.381], [8.632, 3.505, 14.47], [5.687, 9.531, 15.858], [5.636, 6.629, 18.938], [4.176, 3.04, 15.386], [7.403, 7.272, 15.257], [0.619, 1.161, 12.794], [9.741, 6.087, 11.736], [6.265, 3.977, 14.357], [5.392, 0.492, 14.994], [5.883, 1.496, 18.478], [1.969, 4.551, 14.385], [5.156, 2.04, 12.813]]}, "run_times": ["melt and quench of 2 cells with the learned potential PET-MAD, 64 runs (163 atoms): 2,070 to 7,181 s each on 4 vCPUs (AMD EPYC, Intel Xeon).", "r²SCAN relaxation in VASP, 127 runs (163 atoms): 736 to 7,932 s each on 16 vCPUs (AMD EPYC, Intel Xeon).", "HSE06 single point in VASP, 4 runs (163 atoms): 1,262 to 3,246 s each on 16 vCPUs (AMD EPYC)."]}